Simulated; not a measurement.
{"formula": "La2MoO6", "space_group": "I4_1/acd", "property": "Seebeck coefficient against doping and temperature", "of": {"carriers": "holes"}, "method": {"name": "Boltzmann equation at a constant relaxation time, on HSE06's bands with spin–orbit coupling, as our own script fitted them to its levels and r²SCAN's", "program": "The DFT code and BoltzTraP2 26.3.1", "known_error": "In our only tests with gaps over 1 eV in r²SCAN, on three oxides and TiCoSb, whose gaps reach 2.2 eV, it fell short of all 14 measured coefficients, typically by a third. Our checks add no k-points between the lines that a note describes, so a value can occasionally be off by several times what they show, above all where many bands cross near an edge, as in a supercell."}, "notes": ["Each mass is that of one parabolic band with as many holes and the same conductivity or Seebeck coefficient.", "While one sign of carrier conducts, the coefficient depends on how the relaxation time changes with energy, and not on its length. The second set of values has scattering in proportion to the density of states, which in doped crystals missed measurements by more, nearly always falling short, and sometimes had the wrong sign.", "Doping only moves the Fermi level in the static crystal's bands, which is crude at 10²¹ per cm³. Phonon drag and polarons are left out, and whether the crystal can be so doped or so heated isn't calculated.", "The remaining notes are on the crystal's structure and ground state.", "In a wide-gap oxide of Ti, V, Nb, Ta, Mo or W, the gap in r²SCAN is typically 0 to 15% below the measured edge of absorption, by our tests."], "caution": "Some of these results are doubtful; see the notes after them.", "values": {"net_doping_per_cm3": [1e+18, 1e+19, 1e+20, 1e+21], "seebeck_coefficient_microvolt_per_K": {"300 K": [752, 553, 356, 162], "600 K": [806, 607, 409, 210], "900 K": [830, 632, 433, 233]}, "seebeck_coefficient_with_scattering_by_density_of_states_microvolt_per_K": {"300 K": [721, 523, 326, 139], "600 K": [788, 590, 392, 195], "900 K": [825, 626, 428, 231]}, "seebeck_coefficient_by_axis_microvolt_per_K": {"a": {"300 K": [752, 554, 356, 162], "600 K": [806, 607, 409, 210], "900 K": [830, 632, 433, 233]}, "c": {"300 K": [null, null, null, null], "600 K": [null, null, null, null], "900 K": [null, null, null, null]}}, "conductivity_over_relaxation_time_1e18_per_ohm_m_s": {"300 K": [0.011, 0.11, 1.1, 10], "600 K": [0.0088, 0.088, 0.88, 8.3], "900 K": [0.0072, 0.072, 0.71, 6.8]}, "conductivity_over_relaxation_time_by_axis_1e18_per_ohm_m_s": {"a": {"300 K": [0.016, 0.16, 1.6, 15], "600 K": [0.013, 0.13, 1.3, 12], "900 K": [0.011, 0.11, 1.1, 10]}, "c": {"300 K": [null, null, null, null], "600 K": [null, null, null, null], "900 K": [null, null, null, null]}}, "fermi_level_below_the_valence_band_top_eV": {"300 K": [-0.17, -0.11, -0.05, 0.03], "600 K": [-0.38, -0.26, -0.14, -0.01], "900 K": [-0.62, -0.44, -0.26, -0.07]}, "conductivity_mass_in_electron_masses": {"300 K": [2.6, 2.6, 2.6, 2.7], "600 K": [3.2, 3.2, 3.2, 3.4], "900 K": [3.9, 3.9, 4.0, 4.1]}, "seebeck_mass_in_electron_masses": {"300 K": [7.4, 7.4, 7.3, 6.8], "600 K": [5.6, 5.6, 5.6, 5.2], "900 K": [4.5, 4.5, 4.5, 4.2]}, "highest_power_factor_over_relaxation_time_1e10_W_per_m_K2_s": {"300 K": 27, "600 K": 37, "900 K": 37}, "doping_at_that_power_factor_per_cm3": {"300 K": 9e+20, "600 K": 1e+21, "900 K": 1e+21}, "seebeck_coefficient_at_that_power_factor_microvolt_per_K": {"300 K": 171, "600 K": 210, "900 K": 233}, "gap_of_these_bands_eV": 4.0}, "structure": {"origin_choice": 2, "cell": {"a": 5.8, "c": 32.116}, "sites": [["La", "16d", 0, 0.25, 0.0385], ["Mo", "8a", 0, 0.25, 0.375], ["O", "16e", 0.2439, 0, 0.25], ["O", "32g", 0.1667, 0.0816, 0.8398]], "relaxed_in": "r²SCAN", "starting_structure": "a calculated one from the Materials Project"}, "ground_state": {"method": "r²SCAN", "program": "dft", "energy_above_hull_meV_per_atom": 0, "magnetic_order": "none"}, "notes_on_the_results": {"notes": ["The bands are r²SCAN's, corrected by a fit to HSE06's own levels at 33 k-points. Near the edges the fit misses a point that is left out of it by about 5 meV, on average.", "The bands have a gap of 4.00 eV, against a gap of 3.05 eV in r²SCAN with spin–orbit coupling. HSE06 places f bands only roughly, so these results would be unreliable if the narrow f bands of La lay near a band edge, which this calculation doesn't tell.", "The sums count the calculated bands' states within 1.2 eV of the band edges, with BoltzTraP2's limit on the Fermi function's argument (fd._FD_XMAX) set to 60. For the second set, our script finds the mean squared velocity at each energy in bins of 0.005 meV, on up to eight randomly shifted k-meshes.", "BoltzTraP2 interpolated the bands from 232 k-points that symmetry leaves distinct, and misses further points near the edges by about 2 meV. The crystal's lattice planes lie up to 16.1 Å apart, so each k-point near a band edge was put on a line of 16 across the zone, at right angles to those planes. As a check, the sums were repeated with lines of half as many, and with a Fourier series that is smoother from one line to the next, each time with other random shifts. That changes the given tables of Seebeck coefficients and conductivities by 5% or less, with a coefficient's size taken as at least 86 μV/K and at most 500. Any that it changes by over 5%, or doesn't give, is null, as is an axis's coefficient wherever its conductivity is. So is any mass or power factor that rests on one, or itself changes by over 10%, or whose best doping isn't settled. The values along an axis are null wherever it conducts under 2% as well as the best, since the fit's errors of a few meV can exceed the bands' own dispersion along it.", "The values without an axis are for grains of all orientations side by side. It can conduct under 5% as well along c as it does at best, so the coefficient there is of little use.", "The highest power factor is sought among the dopings of 10¹⁷ to 10²¹ per cm³ that give the coefficient the carriers' own sign, and leave the Fermi level within 0.5 eV of the gap. At 600 and 900 K it is still rising at one of those limits."]}, "run_times": {"this_property": ["r²SCAN+SOC single point with band energies, 9 runs (36 atoms, 25 k-points): from 16 s (bands at 3 k-points) to 5.4 min (bands at 45 k-points) on 16 vCPUs, summing to 21 min.", "Gaussian-process model of a hybrid's correction to the bands, 3 runs: 1 to 2 s each on 4 vCPUs (Intel Xeon), summing to 4 s.", "HSE06+SOC single point with band energies, 5 runs (36 atoms, 9 k-points, bands at 6 k-points, light settings): 2.6 to 3.1 min each on 32 vCPUs (AMD EPYC), summing to 14 min.", "BoltzTraP2, band interpolation and Boltzmann transport, 3 runs (36 atoms, 29 bands): from 28 s (130 irreducible k-points) to 29 s (232 irreducible k-points) on 4 vCPUs (AMD EPYC), summing to 86 s.", "Together these used 13 vCPU-hours."]}}